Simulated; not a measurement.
{"formula": "Ag2CdSiTeSe3", "space_group": "Cm", "property": "point defect", "of": {"defect": "F on Te's site"}, "method": {"name": "HSE06 supercell at one k-point, with the atoms held where r²SCAN+rVV10 left them after a search in PBEsol, and corrected for its size", "program": "VASP 6.6.1, with our DFT code for the band gap and the permittivities, and pydefect 0.10.1 for the correction"}, "notes": ["Charges from +1 to −1 were calculated, in a supercell of 48 atoms whose images lie 11.1 Å apart. There, at one mean-value k-point, away from Γ, VASP relaxed eleven defect structures with PBEsol, and then, with r²SCAN+rVV10, the best at each charge that the defect held. A relaxation stops, often at its first step in the second functional, once it is predicted to gain under 4 meV more in the first or 8 meV in the second, and that gain is counted. One that runs out of steps may have up to 50 meV left. The size correction (after Kumagai and Oba) uses a static permittivity of 9.7 to 11.2 by axis.", "VASP then ran HSE06 on four of the defect's structures and on the perfect cell, with the atoms held. Those are the states that were stable in r²SCAN or might become so, and the hybrid hasn't tested any other charge. The valence-band top is the perfect cell's highest level, moved by r²SCAN's step from its k-point to the true top, and the gap of 1.2 eV is HSE06's by our DFT code. These values leave out spin–orbit coupling, which hardly changes the ground state's gap.", "Only the nearest neighbours are listed, so longer bonds may be left out.", "A shallow level's depth isn't the hybrid's own, since the model takes its mass and permittivity from the study in r²SCAN.", "The remaining notes are on the crystal's structure and ground state.", "r²SCAN+rVV10 puts Cu's and Ag's filled d levels too high, so such a compound's gap is typically 0.6 to 1.1 eV too narrow, and can close."], "values": {"host_band_gap_eV": 1.21, "stable_charges": [1, 0], "transition_levels": [{"charges": "+1/0", "above_valence_band_eV": 1.19, "below_conduction_band_eV": 0.02, "kind": "shallow donor"}]}, "structure": {"cell": {"a": 8.453, "b": 8.272, "c": 7.328, "beta": 124.04}, "sites": [["Ag", "4b", 0, 0.2284, 0], ["Cd", "2a", 0.4725, 0, 0.4823], ["Si", "2a", 0.965, 0, 0.4795], ["Te", "2a", 0.3234, 0, 0.7419], ["Se", "2a", 0.8543, 0, 0.7006], ["Se", "4b", 0.3675, 0.2787, 0.2518]], "relaxed_in": "r²SCAN+rVV10", "starting_structure": "a calculated one from the Open Quantum Materials Database"}, "ground_state": {"method": "r²SCAN+rVV10", "program": "our DFT code", "energy_above_hull_meV_per_atom": 62, "magnetic_order": "none"}, "notes_on_the_results": {"notes": ["As the Fermi level rises through the gap, the defect's charge goes from +1 to 0. (+1/0) is shallow: no deeper state of its electron was found, and a hydrogen-like model with a calculated band mass of 0.13 free-electron masses binds it by roughly 0.016 eV. No negative state was found to be stable in the gap (though the crossing (+1/−1) lies only 0.44 eV inside the conduction band).", "Counting from the valence-band top, the study from r²SCAN+rVV10's energies, in the same gap, has (+1/0) shallow, about 0.016 eV from the conduction-band bottom by a hydrogen-like model.", "At a charge of +1, it has 1 Si at 1.61 Å, where Te had 1 Si at 2.52 Å, 2 Ag at 2.77 Å and 1 Cd at 2.81 Å (of which 2 Ag are now 4.08 Å away and 1 Cd is now 3.73 Å away), and lies 1.1 Å off the site."], "on_the_method": {"known_error": "Twenty donors' levels were 0.13 eV from measured ones on average, but the eight deeper than 0.1 eV were 0.3 off and the worst 1.2."}}, "run_times": {"this_property": ["Our DFT code, r²SCAN single point, 2 runs (8 atoms): 11 s (45 k-points) and 22 s (180 k-points) on 4 vCPUs (AMD EPYC).", "Our DFT code, r²SCAN single point with band energies (8 atoms, 120 k-points, bands at 195 k-points): 22 s on 16 vCPUs (AMD EPYC).", "Our DFT code, r²SCAN single point with band energies, 2 runs (8 atoms, 120 k-points, bands at 15 k-points): 28 to 32 s each on 4 vCPUs (Intel Xeon).", "Our DFT code, HSE06 single point with band energies (8 atoms, 75 k-points, bands at 1 k-point): 80 s on 16 vCPUs (AMD EPYC).", "Our DFT code, r²SCAN single point with band energies (8 atoms, 100 k-points, bands at 4 k-points): 17 s on 4 vCPUs (AMD EPYC).", "Our DFT code, r²SCAN DFPT Γ-point phonons, permittivity and Born charges with their ground state (8 atoms, 180 k-points, further k-points of its own for the field's response): 2.6 min on 16 vCPUs (AMD EPYC).", "pydefect, finite-size charge corrections, 12 runs: 2 to 3 s each on 4 vCPUs, summing to 32 s.", "Its runs, timed or not, include those on the perfect crystal, and the semilocal search for the defect's structures."]}}